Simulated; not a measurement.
{"formula": "K4GeO4", "space_group": "P-1", "property": "refractive index and optical absorption", "method": {"name": "r²SCAN by independent particles, moved to HSE06's gap, without excitons, local fields, phonons or spin–orbit coupling", "program": "dft", "known_error": "In our tests on 54 crystals with direct gaps over 1.2 eV, it missed the refractive index measured below the gap by 3% on average, while Abbe numbers were about a quarter too high, and absorption near the edge was often only half the measured."}, "notes": ["The remaining notes are on the crystal's structure and ground state.", "The gap in r²SCAN is typically 20 to 30% too narrow, by our tests."], "structure": {"cell": {"a": 6.319, "b": 6.419, "c": 9.308, "alpha": 72.42, "beta": 80.19, "gamma": 66.5}, "sites": [["K", "2i", 0.2175, 0.4641, 0.1254], ["K", "2i", 0.2466, 0.2701, 0.5367], ["K", "2i", 0.2504, 0.9177, 0.3474], ["K", "2i", 0.2803, 0.0023, 0.9428], ["Ge", "2i", 0.2626, 0.6579, 0.7487], ["O", "2i", 0.0435, 0.7926, 0.8767], ["O", "2i", 0.1105, 0.6693, 0.6015], ["O", "2i", 0.4337, 0.3634, 0.8398], ["O", "2i", 0.4415, 0.8268, 0.6849]], "relaxed_in": "r²SCAN", "starting_structure": "a measured one from the Crystallography Open Database"}, "values": {"refractive_index_at_long_wavelengths": 1.61, "electronic_permittivity": 2.6, "refractive_index_at_589_nm": 1.63, "refractive_index_at_589_nm_by_polarisation": {"at 20° from c": 1.63, "at 20° from b": 1.63, "at 41° from a": 1.64}, "birefringence_at_long_wavelengths": 0.013, "birefringence_at_589_nm": 0.014, "abbe_number": 42, "onset_of_direct_absorption_at_1_per_μm_eV": 5.02, "onset_above_band_gap_eV": 0.48, "onset_of_direct_absorption_at_10_per_μm_eV": 5.55, "direct_absorption_at_589_nm_per_μm": 0, "efficiency_of_an_ideal_solar_cell_0.5_μm_thick_by_direct_absorption_percent": 0.0}, "ground_state": {"method": "r²SCAN", "program": "dft", "energy_above_hull_meV_per_atom": 0, "magnetic_order": "none"}, "notes_on_the_results": {"notes": ["Every transition is moved up by 1.03 eV, which makes the least direct gap 4.60 eV, as in HSE06. The band gap in HSE06 is 4.54 eV, and without phonons nothing is absorbed between the two.", "The transition across r²SCAN's least direct gap, at Γ, is forbidden or nearly so: its Kane energy 2|p|²/m is under 0.01 eV. The first transition at that point whose mean Kane energy is 1 eV or more lies 0.41 eV higher.", "Direct absorption that is under 1 per μm, but can still matter in a thick piece, begins at the least direct gap of 4.60 eV.", "Some polarisation reaches 1 per μm at 4.99 eV, and at 5.12 eV all of them do, a spread of 0.13 eV. The first polarisation lies at 35° from c and the last at 36° from b, 84° apart.", "Up to 12 eV, the mean ε₂, smoothed, has peaks of 1.1 at 6.5 eV, 2.2 at 8.5 eV and 2.1 at 9.8 eV.", "The onsets share the error of HSE06's gap. In our tests on crystals other than halides to which it gave 4 to 6 eV, HSE06 missed 14 measured band gaps by 0.4 eV on average, nearly always too narrow, and 28 edges of absorption by as much, either way."]}, "run_times": {"this_property": ["HSE06 single point with band energies (18 atoms, 18 k-points, bands at 6 k-points): 16 s on 16 vCPUs (AMD EPYC).", "r²SCAN single point with independent-particle optics, 2 runs (18 atoms, 60 k-points): 13 s (1 k-point for the optics, 36 empty bands) and 2.6 min (66 empty bands) on 16 vCPUs (AMD EPYC).", "Together these used 50 vCPU-minutes."]}}